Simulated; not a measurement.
{"formula": "LiRuO2", "space_group": "Pnnm", "property": "surface energy and work function", "of": {"face": "(3 0 1)", "termination": "LiRuO2, with LiRuO2 at 1.42 Å beneath it as cut"}, "method": {"name": "r²SCAN on a slab", "program": "dft", "known_error": "In our r²SCAN tests on four faces of Fe and Ni, work functions were 0.25 to 1.0 eV too low, and Fe's mean surface energy matched measurement; other magnets' are untested."}, "notes": ["The slab was started in the crystal's magnetic order, and no other was tried at the face.", "The surface stress is rough: in our test on one face of a metal, it went from 0.8 to 1.9 N/m with the mesh and the thickness.", "The cut breaks 16.4 Li–O (2.05 to 2.08 Å), 16.4 Ru–O (2.06 to 2.07 Å) and 4.1 Ru–Ru (2.74 Å) bonds per nm², for the two new faces together.", "The slab is bare and stoichiometric. A learned potential (PET-OMat) chose its cut and starting positions, from which r²SCAN relaxed it. A reconstruction may have been missed, and no other thickness was tried.", "The remaining notes are on the crystal's structure and ground state.", "Without a U, r²SCAN can turn an insulating oxide or halide with moments into a metal.", "r²SCAN can give a metal moments that are too large, or that the real one lacks, and can choose the wrong order."], "caution": "The crystal's structure or ground state is in some doubt; see the notes after the results.", "structure": {"cell": {"a": 4.978, "b": 5.083, "c": 2.743}, "sites": [["Li", "2a", 0, 0, 0], ["Ru", "2c", 0, 0.5, 0], ["O", "4g", 0.3297, 0.2516, 0]], "relaxed_in": "r²SCAN", "starting_structure": "a calculated one from the Materials Project", "slab": {"atoms": 64, "thickness_A": 11.4, "surface_cell": {"a": 5.08, "b": 9.62, "gamma": 90.0}}}, "values": {"surface_energy_J_per_m2": 1.76, "work_function_eV": 4.32, "tensile_surface_stress_averaged_over_directions_N_per_m": -2.1, "outer_atoms_move_out_from_slab_middle_A": {"O": 0.0, "Li": -0.03, "Ru": -0.24}}, "ground_state": {"method": "r²SCAN", "program": "dft", "energy_above_hull_meV_per_atom": 93, "magnetic_order": "ferromagnetic", "kind_of_order_is_decided_in_this_method": false}, "notes_on_the_results": {"notes": ["Another cut of this face gives 1.6 J/m².", "The remaining notes are on the crystal's structure and ground state.", "The magnetic order is undecided, since the lowest states are too close to rank with confidence."]}, "run_times": {"this_property": ["The learned potential PET-OMat, first guess at the structure, which DFT may not use (8 atoms): 9 s on 4 vCPUs (Intel Xeon).", "The learned potential PET-OMat, screening and relaxations of candidate slabs, 4 runs (at most 96 atoms): from 43 s (1 face) to 6.5 min (13 faces) on 16 vCPUs, summing to 9.1 min.", "r²SCAN relaxation in a fixed cell, 4 runs (spin-polarised, cell with vacuum): from 2.0 min (48 atoms, 56 k-points, 9 steps) to 21 min (64 atoms, 32 k-points, 27 steps) on 16 vCPUs, summing to 35 min.", "r²SCAN single point, 7 runs (spin-polarised): from 56 s (16 atoms, 1,430 k-points) to 7.4 min (48 atoms, 110 k-points, cell with vacuum) on 16 vCPUs, summing to 22 min.", "Together these used 18 vCPU-hours.", "These runs were for 4 cuts of its faces together."]}}